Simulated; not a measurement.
{"fragment": "iPr-amd", "formula": "C8H17N2", "abbreviations": {"iPr-amd": "N,N'-diisopropylacetamidinate, C8H17N2"}, "face": "Ni₂Al₃(10-11)", "about": "Part of a network of reactions for the thermal atomic layer deposition of Ni2Al3 on itself. The slab was cut from the crystal at rev-vdW-DF2's lattice (a = 4.023, c = 4.895 Å), and is 8.5 Å thick, with its lowest 56% of atoms held and Al outermost. In rev-vdW-DF2 it had the lowest surface energy of 27 endings of 9 low-index faces that aren't polar, each in its smallest cell, at chemical potentials midway between those of the film's equilibria with its two neighbouring solids. In rev-vdW-DF2's tests of this slab with Cl, CO and an adatom, a finer k-mesh than the energies' moved an energy of adsorption by up to 0.01 eV (0.9%), a wider cell (where the site was the same) by 0.01 eV (0.9%), and more held layers by 0.04 eV (2.9%), where the percentages are of those energies' mean size.", "method": "Plane-wave PAW DFT. rev-vdW-DF2 made the structures and vibrations, from starts that learned potentials proposed, and r²SCAN+rVV10, optB88-vdW and RPBE are single points on those structures. optB88-vdW is close kin to rev-vdW-DF2, so their agreement shows little, and RPBE has no dispersion, so it binds large fragments too weakly. A star marks what is adsorbed. Each fragment is alone in its cell on a clean face, where a film that grows is crowded and rough. Energies are electronic, with no zero-point energy unless they say so. The slab is Al96Ni48, with its lowest 80 atoms held, in a cell of 1.93 nm² by 27.5 Å, with a dipole correction. Its k-mesh is 2×2 shifted for structures and 3×3 for energies, which are extrapolated from a Gaussian smearing of 0.2 eV. Each energy had a search for lower electronic states. rev-vdW-DF2's also tested for a magnet, and the other methods have spin only where it found one. Free molecules and solids were relaxed in rev-vdW-DF2 too, in cells and meshes of their own, and each method has one cutoff for them and the slab. Atoms count as bonded within 1.22 times the sum of their covalent radii plus 0.1 Å, and hollows of different stacking aren't told apart. Wavenumbers are with the slab held still, so by the reduced mass the stretch of a bond to one of its atoms is too low, by up to about half where that atom is much the lighter.", "search": "The learned potential PET-MAD relaxed 112 starts, which were made by docking it at random sites. It then tried 96 changes to the lowest. Another learned potential relaxed 144 more starts. DFT relaxed 4 of the proposed structures.", "known_errors": ["Against 9 binding energies of H, O and small molecules on Ru, Rh and Ir, derived from measurements, the mean absolute error was 0.33 eV (29% of the mean size) in rev-vdW-DF2, 0.49 (43%) in r²SCAN+rVV10, 0.33 (29%) in optB88-vdW and 0.29 (25%) in RPBE. In rev-vdW-DF2, all of them were too strong. RPBE's error is mostly that of NH₃ and two alkanes, which it binds too weakly or not at all. In rev-vdW-DF2, 7 differences between them of over 0.2 eV (0.61 on average) were 25% off, and 100% had the right sign. So rev-vdW-DF2 missed our pass mark (0.2 eV and 25%, with differences under 50% off and 85% right in sign). Trends between faces are barely tested. No measured case had a halogen, a precursor or a large ligand, or was on Mo or a compound.", "A random 75 early fragments were searched again, about three times as hard and from another seed. In rev-vdW-DF2 that found a state over 0.1 eV lower (3% of a mean formation energy) in 6 of them, by at most 0.8 eV. The larger ones among them had had about 50 to 65 starts on PET-MAD, where later ones have 112."], "formation_energy_eV": {"reaction": "8 CH4(g) + 2 NH3(g) → iPr-amd* + 10.5 H2(g)", "rev-vdW-DF2": 4.22, "r²SCAN+rVV10": 5.02, "optB88-vdW": 3.99, "RPBE": 7.21, "range": "3.22 eV, 63% of their mean size (1.03 eV without RPBE)", "signs": "agree"}, "in_rev-vdW-DF2": {"bonded": "N to 1 Al (×2)", "bonds_to_the_slab_Å": {"N6–Al(s)": [1.96], "N17–Al(s)": [1.96]}, "own_bonds_Å": {"C1–C5": 1.51, "C5–N6": 1.34, "N6–C7": 1.49, "C7–C9": 1.53, "C7–C13": 1.53, "C5–N17": 1.34, "N17–C18": 1.49, "C18–C20": 1.53, "C18–C24": 1.53}, "bader_charge_e": -1.04, "bader_charges_e": {"C1": 0.02, "C5": 1.01, "N6": -1.35, "C7": 0.32, "C9": 0.02, "C13": 0.02, "N17": -1.35, "C18": 0.31, "C20": 0.02, "C24": 0.02}, "work_function_eV": {"clean": 3.88, "with_it": 3.29}, "largest_move_of_a_slab_atom_Å": 0.4, "poses_and_their_eV_above_it_on_the_structures_mesh": [["N to 1 Al (×2)", 0.0], ["N to 1 Al (×2)", 0.2], ["C to 1 Al; N to 2 Al; N to 1 Al", 0.34]], "structure_Å": "C1 0.00 0.00 4.33; H2 1.05 -0.17 4.59; H3 -0.32 0.94 4.77; H4 -0.59 -0.80 4.78; C5 -0.15 0.00 2.82; N6 -0.23 -1.17 2.16; C7 -0.39 -2.47 2.88; H8 -0.37 -3.20 2.04; C9 0.76 -2.90 3.78; H10 0.73 -2.47 4.79; H11 0.74 -4.00 3.89; H12 1.73 -2.64 3.32; C13 -1.78 -2.66 3.49; H14 -2.57 -2.42 2.75; H15 -1.97 -2.04 4.38; H16 -1.91 -3.71 3.79; N17 -0.16 1.16 2.15; C18 0.11 2.47 2.82; H19 0.23 3.16 1.97; C20 1.46 2.57 3.56; H21 1.74 3.63 3.64; H22 2.25 2.06 2.99; H23 1.45 2.15 4.57; C24 -1.07 3.04 3.61; H25 -0.89 4.11 3.80; H26 -1.99 2.96 3.01; H27 -1.25 2.55 4.57; Al(s) 0.02 -1.40 0.24; Al(s) -0.50 1.39 0.23"}, "run_times": ["a search for a fragment's poses with the learned potential PET-MAD (171 atoms): 1,919 s on 16 vCPUs (Intel Xeon).", "relaxations with a learned potential, and not DFT (171 atoms): 46 s on one shared H100.", "rev-vdW-DF2 relaxation of a slab, 5 runs (144 to 171 atoms): 128 to 1,027 s each on 16 vCPUs (AMD EPYC, Intel Xeon).", "rev-vdW-DF2 single point on a slab, with a search for lower electronic states, 2 runs (144 atoms): 99 to 707 s each on 16 vCPUs (AMD EPYC, Intel Xeon).", "r²SCAN+rVV10 single point on a slab, with a search for lower electronic states, 2 runs (144 to 171 atoms): 380 to 694 s each on 16 vCPUs (Intel Xeon).", "optB88-vdW single point on a slab, with a search for lower electronic states, 2 runs (144 to 171 atoms): 102 to 408 s each on 16 vCPUs (AMD EPYC, Intel Xeon).", "RPBE single point on a slab, with a search for lower electronic states, 2 runs (144 to 171 atoms): 76 to 127 s each on 16 vCPUs (AMD EPYC).", "a run of the DFT code that needed more memory (171 atoms): 593 s on 16 vCPUs (Intel Xeon).", "rev-vdW-DF2 single point on a slab, with a search for lower electronic states (171 atoms): 412 s on 32 vCPUs (AMD EPYC).", "rev-vdW-DF2 force constants of an adsorbate by finite differences in the DFT code, 5 runs (171 atoms): 1,293 to 2,646 s each on 16 vCPUs (AMD EPYC, Intel Xeon)."]}